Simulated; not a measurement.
{"formula": "PrCo2B2C", "space_group": "I4/mmm", "property": "surface energy and work function", "of": {"face": "(1 1 2)", "termination": "B, with PrCo2C at 0.67 Å beneath it as cut"}, "method": {"name": "r²SCAN on a slab", "program": "our DFT code"}, "notes": ["The cut breaks 13.4 Co–B (2.12 Å), 13.4 Pr–Co (3.16 Å), 6.7 Co–Co (2.59 Å), 6.7 Pr–C (2.59 Å) and 6.7 Pr–Pr (3.66 Å) bonds per nm², besides 20.1 Pr–B (2.99 to 3.66 Å) contacts, for the two new faces together.", "The slab is bare and stoichiometric. A learned potential (PET-OMat) chose its cut and starting positions, from which r²SCAN relaxed it.", "The remaining notes are on the crystal's structure and ground state.", "Pr is calculated as trivalent, with its 4f electrons held in the core, so their moment and levels are left out. Its PAW file is pslibrary's, regenerated with an added f projector that was set by agreement with VASP.", "r²SCAN puts the magnetic metals Cr, Fe and Co too low in energy beside many of their compounds, so one that has been made can seem unstable, most of all where that element is among its competing phases.", "r²SCAN can give a metal moments that are too large, or that the real one lacks, and can choose the wrong order."], "caution": "Some of these results are doubtful; see the notes after them.", "values": {"surface_energy_J_per_m2": null, "work_function_eV": null}, "structure": {"cell": {"a": 3.657, "c": 10.328}, "sites": [["Pr", "2a", 0, 0, 0], ["Co", "4d", 0, 0.5, 0.25], ["B", "4e", 0, 0, 0.3542], ["C", "2b", 0, 0, 0.5]], "relaxed_in": "r²SCAN", "starting_structure": "a calculated one from the Materials Project", "slab": {"atoms": 60, "thickness_A": 11.6, "surface_cell": {"a": 5.17, "b": 11.55, "gamma": 90.0}}}, "ground_state": {"method": "r²SCAN", "program": "our DFT code", "energy_above_hull_meV_per_atom": 86, "magnetic_order_without_4f_moments": "antiferromagnetic"}, "notes_on_the_results": {"notes": ["The slab, or the cell that it's set against, may not have kept the crystal's state of spins and orbitals. So its figures are unreliable, and none is given as a value."], "on_the_method": {"known_error": "None applies, since it gives no value."}}, "run_times": {"this_property": ["The learned potential PET-OMat, first guess at the structure, which DFT may not use (12 atoms): 9 s on 4 vCPUs (Intel Xeon).", "The learned potential PET-OMat, screening and relaxations of candidate slabs, 3 runs (at most 96 atoms): from 60 s (1 face) to 4.4 min (12 faces) on 16 vCPUs, summing to 7.0 min.", "Our DFT code, r²SCAN relaxation in a fixed cell, 7 runs (spin-polarised, cell with vacuum): from 36 s (24 atoms, 100 k-points, 5 steps) to 9.1 min (48 atoms, 50 k-points, 8 steps) on 16 vCPUs (AMD EPYC), summing to 36 min.", "Our DFT code, r²SCAN single point, 11 runs (spin-polarised): from 21 s (12 atoms, 1,575 k-points) to 13 min (48 atoms, 120 k-points, cell with vacuum) on 16 vCPUs (AMD EPYC), summing to 30 min.", "Together these used 19 vCPU-hours.", "These runs were for 6 cuts of its faces together."]}}